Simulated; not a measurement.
{"formula": "Ba2NpTiO6", "space_group": "Fm-3m", "property": "magnetic ground state among collinear orders", "method": {"name": "r²SCAN+U (U = 1 eV on Np and 1.4 eV on Ti)", "program": "dft", "known_error": "Our tests don't give its error for the magnetic order of a compound of Np or Pu, and it can choose the wrong order, or give one to a crystal that really has none."}, "notes": ["The moments are spins alone, and a site's is that within a sphere whose radius is about 0.4 of its atom's shortest bond.", "The values with spin–orbit coupling rest on a further run, with no atom moved and the spins started along c. All the others leave it out. A small change in an actinide's spin doesn't show that the coupling matters little.", "The moments on neptunium are the spins alone, without the orbital moment, which opposes the spin and is usually as large or larger. The real moments on neptunium, and their order, may be quite different, or they may vanish.", "With spin–orbit coupling a gap in r²SCAN+U is usually too narrow, so it needn't be nearer the real one than the gap without."], "caution": "Some of these results are doubtful; see the notes after them.", "values": {"magnetic_order": "antiferromagnetic", "kind_of_order_is_decided_in_this_method": true, "net_moment_μB_per_formula_unit": 0.0, "site_moments_μB": {"Np": [2.57, -2.57]}, "with_spin_orbit": {"sizes_of_spin_moments_μB": {"Np": 2.43}}, "without_it_on_the_same_k_points": {"sizes_of_spin_moments_μB": {"Np": 2.57}}, "list_of_orders": [{"order": "the ground state's order (spins opposed in half of the Np–Np pairs at 5.95 Å)", "energy_meV_per_magnetic_atom": -1.1}, {"order": "spins opposed in 2/3 of the Np–Np pairs at 5.95 Å", "energy_meV_per_magnetic_atom": -0.6}, {"order": "parallel spins", "energy_meV_per_magnetic_atom": 0}, {"order": "no moments", "energy_meV_per_magnetic_atom": 2233}]}, "structure": {"cell": {"a": 8.414}, "sites": [["Ba", "8c", 0.25, 0.25, 0.25], ["Np", "4a", 0, 0, 0], ["Ti", "4b", 0.5, 0.5, 0.5], ["O", "24e", 0.2644, 0, 0]], "relaxed_in": "r²SCAN+U (U = 1 eV on Np and 1.4 eV on Ti)", "starting_structure": "a calculated one from the Open Quantum Materials Database"}, "ground_state": {"method": "r²SCAN+U", "program": "dft", "energy_above_hull_meV_per_atom": 13}, "notes_on_the_results": {"notes": ["By their coarse meshes of k-points, the list's energies can be several meV off.", "Spins are opposed in half of the Np–Np pairs at 5.95 Å and in all at 8.41 Å. The spins form alternating (111) layers, 4.9 Å apart.", "This is the lowest state found from four collinear starts. The list's distances and energies, per Np, are from rougher runs with fewer k-points, on the structure relaxed from parallel spins. With the full k-points, and relaxed only where that promised a gain, this state lies 1.1 meV per Np below parallel spins. Relaxing this order promised next to no gain, so its structure is the one to which the parallel start relaxed. In the list, the state at +2233 is a metal.", "The electrons with a U may settle in several states, and this is the lowest that a search found in this cell. A run that starts from free atoms' orbitals, with high parallel spins, ends instead in a metal. That lies 90 meV per atom above the lowest state that a search of the orbitals finds, with both on a starting guess that a learned potential had relaxed and DFT hadn't."]}}